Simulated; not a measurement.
{"formula": "NiAuZn4", "space_group": "C2/m", "property": "Mössbauer parameters", "of": {"nucleus": "197Au"}, "method": {"name": "r²SCAN", "program": "dft", "known_error": "Those of linear gold(I) were 11 to 38% too small, and those of square-planar gold(III) up to 1.9 mm/s off, most of all where the measured one is near zero."}, "notes": ["Spin–orbit coupling is left out, which can move the gradients at and beside Au. In our tests it moved some heavy elements' by next to nothing, and Bi's in Bi₂Se₃ by over half.", "Where the asymmetry is near 1, the signs and Vzz's axis say little.", "The line was fitted to shifts from −1.47 to +2.45 mm/s, so one outside that range may be further off."], "values": {"sites": {"Au": {"isomer_shift_mm_per_s": null, "quadrupole_splitting_mm_per_s": 1.46, "Vzz_1e21_V_per_m2": 12.0, "asymmetry": 0.95, "Vzz_axis": "along b"}}}, "structure": {"cell": {"a": 8.61, "b": 3.566, "c": 5.655, "beta": 108.66}, "sites": [["Ni", "2a", 0, 0, 0], ["Au", "2c", 0, 0, 0.5], ["Zn", "4i", 0.334, 0, 0.1508], ["Zn", "4i", 0.3387, 0, 0.6904]], "relaxed_in": "r²SCAN", "starting_structure": "a calculated one from the Alexandria database"}, "ground_state": {"method": "r²SCAN", "program": "dft", "energy_above_hull_meV_per_atom": 49, "magnetic_order": "none"}, "notes_on_the_results": {"notes": ["The parameters are for atoms at rest. Velocities are for the γ ray of 77.3 keV. The splitting has the sign of eQVzz, for the ground level's tabulated quadrupole moment Q of +547 mb (Stone, IAEA, INDC(NDS)-0833, 2021).", "At Au the isomer shift comes out as +2.84 mm/s.", "By Löwdin's projections in the DFT code, Au's d orbitals hold 9.76 electrons, and dxy + dx²−y² − (dxz + dyz)/2 − dz² is −0.01, with z along the axis of Vzz. These counts move charge from anions to cations, so they compare only between sites with like neighbours, and to about 0.03 electron. A positive imbalance makes Vzz more positive, but uneven p orbitals, which aren't counted, often outweigh it.", "The isomer shift is against a source in Pt, from the density at the nucleus by a straight line that is fitted to the measured shifts of 12 sites. It misses those by nearly a fifth of their range, so the shift isn't given as a value."]}, "run_times": {"this_property": ["r²SCAN single point with electric field gradients (6 atoms, 5,400 k-points): 19 s on 16 vCPUs (Intel Xeon).", "r²SCAN single point with electric field gradients on a coarser k-mesh as a check (6 atoms, 2,304 k-points): 43 s on 4 vCPUs (Intel Xeon).", "r²SCAN single point (6 atoms, 1,323 k-points): 14 s on 16 vCPUs (AMD EPYC).", "Together these used 12 vCPU-minutes."]}}